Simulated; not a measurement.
{"formula": "Na3AlF6", "space_group": "P2_1/c", "property": "relaxed structure and ground state", "method": {"name": "PBEsol", "program": "dft", "in_general": "The crystal is relaxed with density functional theory in a plane-wave PAW code, using PBEsol, a GGA functional, with spin. DFT starts from a learned potential's guess (PET-MAD or PET-OMat) where that lies near the starting structure, and from the starting structure too where the guess goes far. A few collinear magnetic orders are tried wherever a moment survives, and the relaxation keeps the starting symmetry unless such an order lowers it. All this is at 0 K, for perfectly ordered crystals, without zero-point energy, spin–orbit coupling, a Hubbard U or long-range dispersion forces."}, "values": {"volume_Å3_per_atom": 11.79, "density_g_per_cm3": 2.96, "formation_energy_eV_per_atom": -3.133, "band_gap_eV": 6.84, "least_direct_gap_eV": 6.89, "magnetic_order": "none"}, "structure": {"cell": {"a": 5.401, "b": 5.615, "c": 9.455, "beta": 124.68}, "sites": [["Na", "2a", 0, 0, 0], ["Na", "4e", 0.2298, 0.0554, 0.7464], ["Al", "2d", 0.5, 0, 0.5], ["F", "4e", 0.1787, 0.1756, 0.4517], ["F", "4e", 0.2679, 0.7319, 0.4328], ["F", "4e", 0.3898, 0.0489, 0.2809]], "relaxed_in": "PBEsol", "starting_structure": "a measured one from the Crystallography Open Database", "before_relaxation": {"space_group": "P2_1/c", "cell": {"a": 5.405, "b": 5.593, "c": 9.448, "beta": 124.71}, "sites": [["Na", "2a", 0, 0, 0], ["Na", "4e", 0.2344, 0.052, 0.7482], ["Al", "2d", 0.5, 0, 0.5], ["F", "4e", 0.1785, 0.1765, 0.453], ["F", "4e", 0.2715, 0.7285, 0.4362], ["F", "4e", 0.3848, 0.0436, 0.2818]]}}, "measured": ["Measured at an unlisted temperature: a = 5.405 Å, b = 5.593 Å, c = 9.448 Å and β = 124.71° (Ross et al., Journal of Solid State Chemistry, 2003; COD 9012281). The relaxed volume is 0.4% larger. In the measured cell, the relaxed fractional coordinates put every atom within 0.05 Å of its measured place."], "notes_on_the_results": {"notes": ["Relaxed Na₃AlF₆: space group P2_1/c, 20 atoms in the primitive cell, 11.79 Å³ per atom, 2.96 g/cm³", "Neighbours: Na1 has 6 F (2 at 2.23, 2 at 2.28 and 2 at 2.29 Å) [NaF₆ octahedron, angles 85 to 95°]. Na2 has 8 F at 2.29 to 2.86 Å [1 more F at 3.26 Å]. Al has 6 F (2 at 1.81, 2 at 1.82 and 2 at 1.83 Å) [AlF₆ octahedron]. F1 has 1 Al at 1.81 Å and 4 Na (2 at 2.23 to 2.31 and 2 at 2.60 to 2.72 Å). F2 has 1 Al at 1.83 Å and 4 Na (3 at 2.29 to 2.52 and 1 at 2.86 Å). F3 has 1 Al at 1.82 Å and 3 Na (1 at 2.28, 1 at 2.29 and 1 at 2.34 Å). The shortest Na–Na distance is 3.15 Å and Na–Al 3.18 Å.", "Formation energy: −3.133 eV per atom, from bcc Na (space group Im-3m), fcc Al (space group Fm-3m) and F₂ molecules.", "Magnetism: no moments survive from a start with parallel spins.", "Band gap (PBEsol): 6.84 eV, indirect, from the zone-boundary point k = (0.5, 0, 0) to Γ. The least direct gap is 6.89 eV, at Γ. Here k is in the reciprocal axes of the conventional cell."]}, "run_times": {"this_calculation": ["PBEsol single point, 2 runs (20 atoms): 8 s (36 k-points, spin-polarised) and 8 s (168 k-points) on 4 vCPUs (AMD EPYC).", "PBEsol relaxation (20 atoms, 36 k-points, 4 steps): 11 s on 4 vCPUs (AMD EPYC).", "PBEsol single point with band energies (20 atoms, 36 k-points, bands at 99 k-points): 4 s on 16 vCPUs (AMD EPYC).", "PBEsol single point with band energies (20 atoms, 36 k-points, bands at 27 k-points): 6 s on 4 vCPUs (AMD EPYC).", "Together these used 3.3 vCPU-minutes."]}}